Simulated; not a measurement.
{"formula": "CePu3Br8", "space_group": "C2/m", "property": "one free layer's structure and bands, and the energy to peel it off the crystal", "method": {"name": "r²SCAN+rVV10, with HSE06 for the gap that is marked so", "program": "dft", "known_error": "Layers with moments or a Hubbard U are all but untested against measurement, and in our tests of r²SCAN+rVV10 on others its exfoliation energies lay within the wide scatter of measurements for three crystals and 35% under the one measurement for a fourth, the gaps of 11 monolayers were on average a fifth narrower than tunnelling spectra give on a substrate (which itself narrows them), and the ionisation energies of three dichalcogenides were within 0.15 eV of the usual values on a substrate, so that with the narrow gaps their affinities came out 0.4 to 0.6 eV too large, while wide-gap BN's ionisation energy was 1.5 eV too small. Those tests were all without HSE06."}, "notes": ["The f electrons may fill other orbitals in each run in HSE06 or with spin–orbit coupling, which isn't checked, so those gaps are less sure.", "The layer's other figures leave out spin–orbit coupling.", "Without a Hubbard U, r²SCAN can turn an insulating oxide or halide with moments into a metal, so the real layer may have a much wider gap.", "The shortest contact between the crystal's layers is Br–Br.", "The layer was relaxed with about 14 Å of vacuum between its images, keeping its symmetry, and wasn't tested for distortions or unstable vibrations.", "The space group and the ground state are the bulk crystal's, as are the sizes of the errors in the later notes, though their warnings about the method hold for the layer too.", "The remaining notes are on the crystal's structure and ground state.", "r²SCAN leaves the 4f electron of trivalent Ce at the Fermi level, which can make an insulator a metal. A partly filled 4f shell has several states in r²SCAN, and a calculation can end in one that is up to 0.1 eV per atom above the lowest.", "A partly filled 5f shell has several states in r²SCAN, and a calculation can end in one that is up to 0.1 eV per atom above the lowest, with another gap and another ranking of the magnetic orders. In our tests, r²SCAN's volumes for metals with moments on plutonium ran from 6% too small to 10% too large.", "The ground state's moments on plutonium are the spins alone, without the orbital moments that spin–orbit coupling brings. The real moments on plutonium, and their order, may be quite different, and in many such metals they vanish.", "DFT can miss strong correlation in the 5f bands of plutonium, so the real states at the Fermi level may be quite different.", "Without a U, r²SCAN+rVV10 can turn an insulating oxide or halide with moments into a metal.", "r²SCAN+rVV10 can give a metal moments that are too large, or that the real one lacks, and can choose the wrong order."], "caution": "Some of these results are doubtful; see the notes after them.", "structure": {"free_layer": {"layer_group_in_its_standard_setting": "c2/m11", "cell": {"a": 7.614, "b": 8.752, "gamma": 115.78}, "columns": ["element", "x", "y", "height_Å", "moment_within_its_sphere_μB"], "atoms": [["Ce", 0.0, 0.0, 0.0, -1.46], ["Pu", 0.0, 0.5, 0.0, 5.34], ["Pu", 0.5, 0.0, 0.0, -5.39], ["Pu", 0.5, 0.5, 0.0, 5.34], ["Br", 0.3515, 0.1997, -1.783, -0.01], ["Br", 0.8482, 0.1997, -1.783, -0.01], ["Br", 0.8465, 0.6929, -1.769, -0.01], ["Br", 0.3472, 0.6944, -1.753, 0.0], ["Br", 0.6528, 0.3056, 1.753, 0.0], ["Br", 0.1535, 0.3071, 1.769, -0.01], ["Br", 0.1518, 0.8003, 1.783, -0.01], ["Br", 0.6485, 0.8003, 1.783, -0.01]], "relaxed_in": "r²SCAN+rVV10"}, "bulk_crystal": {"cell": {"a": 15.878, "b": 7.611, "c": 8.567, "beta": 130.34}, "sites": [["Ce", "2a", 0, 0, 0], ["Pu", "2b", 0, 0.5, 0], ["Pu", "4e", 0.25, 0.25, 0], ["Br", "4i", 0.2473, 0, 0.2687], ["Br", "4i", 0.2558, 0, 0.7356], ["Br", "8j", 0.0054, 0.2522, 0.732]], "relaxed_in": "r²SCAN+rVV10", "starting_structure": "a calculated one from the Alexandria database"}}, "values": {"exfoliation_energy_meV_per_Å2": null, "layer_band_gap_eV": null, "layer_spacing_in_the_crystal_Å": 6.53, "shortest_contact_between_layers_Å": 3.87}, "ground_state": {"method": "r²SCAN+rVV10", "program": "dft", "energy_above_hull_meV_per_atom": 65, "magnetic_order": "antiferromagnetic"}, "notes_on_the_results": {"notes": ["The state of the free layer is in doubt, since its electrons didn't keep to one state as it relaxed. So the relaxed layer's figures are unreliable, and none is given as a value. Its structure is given as its runs left it.", "The crystal's layers may have a better stacking, from which peeling would take more, but the search for it didn't settle.", "Where the edges lie is less sure than the gap, since other valleys may come close.", "In HSE06, by the DFT code, at the same positions and without spin–orbit coupling, the layer's gap is zero. That is from a start with the d or f orbitals filled another way, which ends 15 meV per atom below the usual start, with no atom moved. The crystal's gap in HSE06 is zero.", "In the DFT code's r²SCAN+rVV10, the layer's gap is none, or under 0.05 eV, with spin–orbit coupling and 0.14 eV without. The run with the coupling was started with the spins along the layer's normal. The coupling may have inverted the bands, which wasn't tested.", "Some of the moments that the layer has in the crystal died or turned over when it was freed, and no other order was tried.", "The remaining notes are on the crystal's structure and ground state.", "Spin–orbit coupling takes the ground state's density of states at the Fermi level from 0.23 to 0.35 per eV per atom."]}, "run_times": {"this_property": ["r²SCAN+rVV10 single point, with its SCF unconverged (24 atoms, 320 k-points, spin-polarised): 18 min on 16 vCPUs (Intel Xeon).", "r²SCAN+rVV10 single point, with its SCF unconverged, 2 runs (24 atoms, 320 k-points, spin-polarised): 59 min to 2.3 h each on 32 vCPUs (Intel Xeon).", "r²SCAN+rVV10 single point (24 atoms, 320 k-points, spin-polarised): 44 min on 32 vCPUs (Intel Xeon).", "r²SCAN+rVV10 single point, 2 runs (12 atoms, spin-polarised, cell with vacuum): 6.1 min (16 k-points) and 8.1 min (64 k-points) on 16 vCPUs.", "r²SCAN+rVV10 relaxation in a fixed cell, with its SCF unconverged, 5 runs (12 atoms, 64 k-points, spin-polarised, cell with vacuum): 6.2 to 11 min each on 16 vCPUs (Intel Xeon), summing to 39 min.", "r²SCAN+rVV10 relaxation in a fixed cell, 6 runs (12 atoms, 64 k-points, spin-polarised, cell with vacuum): from 8.9 min (4 steps) to 19 min (3 steps) on 32 vCPUs (Intel Xeon), summing to 80 min.", "r²SCAN+rVV10 relaxation in a fixed cell, stopped by an error (12 atoms, 64 k-points, spin-polarised, cell with vacuum): 6.8 min on 16 vCPUs (Intel Xeon).", "r²SCAN+rVV10 single point, out of memory (24 atoms, 320 k-points, spin-polarised): 4 s on 32 vCPUs (Intel Xeon).", "r²SCAN+rVV10 single point with band energies, 5 runs (12 atoms, spin-polarised): from 8.2 min (16 k-points, bands at 20 k-points, cell with vacuum) to 17 min (30 k-points, bands at 16 k-points) on 16 vCPUs (Intel Xeon), summing to 59 min.", "HSE06 single point with band energies, 4 runs (spin-polarised): from 13 min (12 atoms, 9 k-points, bands at 3 k-points, cell with vacuum) to 57 min (24 atoms, 15 k-points, bands at 2 k-points) on 32 vCPUs (Intel Xeon), summing to 2.1 h.", "PBEsol+U single point, 6 runs (4 k-points, spin-polarised): from 42 s to 8.7 min (both of those: 12 atoms, cell with vacuum) on 4 vCPUs (Intel Xeon), summing to 21 min.", "PBEsol+U search for the lowest filling of the orbitals, 2 runs (4 k-points, spin-polarised, light settings): 5.8 min (12 atoms, cell with vacuum) and 8.6 min (24 atoms) on 4 vCPUs (Intel Xeon).", "PBEsol+U single point, with its SCF unconverged (12 atoms, 4 k-points, spin-polarised, cell with vacuum): 2.0 min on 4 vCPUs (Intel Xeon).", "HSE06 single point with band energies, with its SCF unconverged (24 atoms, 15 k-points, bands at 2 k-points, spin-polarised): 3.0 min on 32 vCPUs (Intel Xeon).", "r²SCAN+rVV10+SOC single point with band energies (12 atoms, 30 k-points, bands at 16 k-points): 54 min on 16 vCPUs (Intel Xeon).", "Together these used 291 vCPU-hours."]}}